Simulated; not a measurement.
{"formula": "LaPt3Au2", "space_group": "P6/mmm", "property": "optical response and colour of a metal", "method": {"name": "r²SCAN", "program": "dft", "known_error": "In our tests on 21 metals, its reflectance near 633 nm missed the measured one by 4 percentage points in the median, but by 19 to 28 in copper, TiN and AuAl₂, and in an earlier test by 38 in VN."}, "notes": ["The spectrum is that of independent particles, without local fields or spin–orbit coupling. The free electrons' damping isn't calculated, but taken as 0.1 eV. The transitions between bands are smeared by 0.1 eV, and their lifetimes, which would smooth peaks and dips, are left out.", "A reflectance is a flat surface's at normal incidence, and the colour is that of its mirror reflection in daylight. They and ε are means over polarisations. The film is free-standing and has that mean ε, and the sunlight is AM1.5G. The sphere is far smaller than the wavelength, and a value for a range is a mean over photon energy.", "r²SCAN puts the filled d bands of Au too high, so any transitions from them begin too low, in a true metal by some tenths of an eV. r²SCAN misplaces the f levels of La, so the transitions from or to them are unreliable.", "The lowest plasmon is taken as the first energy at which ε₁ rises through zero with an ε₂ under 2, or under 5 if that zero is sharp. The strongest peak of energy loss can lie far higher. Over 8 eV ε₁ often grazes zero, so the plasmon can be many eV wide, and another zero could have counted. Its energy hasn't been tested against measurement."], "structure": {"cell": {"a": 5.5, "c": 4.478}, "sites": [["La", "1a", 0, 0, 0], ["Pt", "3g", 0.5, 0, 0.5], ["Au", "2c", "1/3", "2/3", 0]], "relaxed_in": "r²SCAN", "starting_structure": "a calculated one from the Alexandria database"}, "values": {"unscreened_plasma_energy_of_free_electrons_eV": 4.35, "least_unscreened_plasma_energy_over_polarisations_eV": 3.83, "polarisation_of_plasmon_and_onset": "along c", "lowest_plasmon_eV": 9.16, "interband_onset_eV": null, "reflectance_percent": {"450 nm": 53, "550 nm": 59, "633 nm": 60, "650 nm": 60}, "permittivity_at_633_nm": {"ε1": -3.4, "ε2": 23}, "interband_ε2": {"0.5 eV": 36, "0.75 eV": 33, "1 eV": 35, "1.25 eV": 44, "1.5 eV": 31, "2 eV": 23, "3 eV": 11, "5 eV": 6.3}, "plasmonic_quality_−ε1/ε2_at_633_nm": 0.14, "colour_CIELAB": {"L*": 81, "a*": 1, "b*": 6, "C*": 6}, "sunlight_absorbed_by_an_opaque_piece_percent": 40, "daylight_through_a_10_nm_film_percent": 24, "width_of_hyperbolic_range_eV": 0.0, "absorption_of_a_small_sphere_in_water_um2_per_um3": {"400 to 700 nm": 17, "700 to 1350 nm": 4.3}, "mean_interband_ε2_from_800_to_2500_nm": 36}, "ground_state": {"method": "r²SCAN", "program": "dft", "energy_above_hull_meV_per_atom": 47, "magnetic_order": "none"}, "notes_on_the_results": {"notes": ["The free electrons' plasma energy is 4.35 eV (3.8 across c and 5.2 along c). The plasmon is given for light polarised along c, where the crystal conducts best. That polarisation's ε₁ first rises through zero at 7.06 eV, but with an ε₂ of 3.2 that is too damped to count as a plasmon. With such a loss a zero counts only if its width is under a fifth of its energy, and this one's width is 2.81 eV. The lowest zero that is sharp, or has little loss, is the plasmon at 9.16 eV.", "Up to 8 eV, the mean ε₂ of the transitions between bands has a local peak of 45 at 1.2 eV. For light polarised along c, the ε₂ of the transitions between bands is already over 1 at 0.3 eV, the lowest energy that is looked at, so no onset is given. A clear window, in which it stays under 1 just above the plasmon, is looked for only where the plasmon lies under 5 eV.", "At 633 nm, by axis, ε is 2.3 + 25i across c and −15 + 21i along c. Depending on the polarisation, it reflects 56% across c and 70% along c, a contrast of 15 points by the unrounded values.", "The absorption of a small sphere of it in water has no strong, clear peak between 0.5 and 5 eV, but rises to 73 μm² per μm³ by 5 eV. The sphere's plasmon needs ε₁ near −3.5 and a small ε₂.", "From 7.07 eV to 8 eV, the highest that is looked at, ε₁ is negative for one polarisation and positive for another, and that is the widest of several such stretches. But to count as hyperbolic it has to be larger in size than ε₂ in both, and no such range is 0.05 eV wide. Within that stretch it comes nearest at 7.88 eV, where ε is −1.4 + 4.5i across c and 1.3 + 3.2i along c."]}, "run_times": {"this_property": ["r²SCAN single point with independent-particle optics (6 atoms, 640 k-points, 115 bands, k·p interpolation between the k-points): 65 s on 4 vCPUs (AMD EPYC)."]}}